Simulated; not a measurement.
{"formula": "CuPdZr2F11", "space_group": "C2/m", "property": "dielectric response", "method": {"name": "PBEsol+U (U = 3.5 eV on Pd) perturbation theory, at 0 K", "program": "dft", "known_error": "In our tests of PBEsol on magnetic insulators, nearly all with a U, the electronic permittivity was typically 17% above the measured one (17 crystals, whose mean errors ran from 5 to 40%), and the static one typically 15% off, mostly too high, and at worst by about 43% (19, many measured at room temperature), but no tested crystal had a moment on a 4d or 5d metal."}, "notes": ["HSE06, or a U, can also open a gap in a crystal that is really a metal, and an insulator's response then doesn't apply to it.", "The remaining notes are on the crystal's structure and ground state.", "Without a U, r²SCAN can turn an insulating oxide or halide with moments into a metal.", "r²SCAN can give a metal moments that are too large, or that the real one lacks, and can choose the wrong order."], "caution": "Some of these results are doubtful; see the notes after them.", "values": {"static_permittivity": null, "electronic_permittivity": null, "ionic_permittivity": null, "refractive_index": null, "principal_refractive_indices": null, "birefringence": null, "reflectance_below_the_gap": null, "electronic_polarisability_Å3_per_formula_unit": null, "static_permittivity_tensor": null, "electronic_permittivity_tensor": null, "born_charges_e": null, "infrared_active_frequencies_cm-1": null, "permittivity_that_each_adds": null, "other_optical_frequencies_cm-1": null, "highest_polar_longitudinal_frequency_cm-1": null}, "structure": {"cell": {"a": 9.119, "b": 6.835, "c": 7.897, "beta": 116.16}, "sites": [["Cu", "2a", 0, 0, 0], ["Pd", "2c", 0, 0, 0.5], ["Zr", "4i", 0.4856, 0, 0.2251], ["F", "2d", 0, 0.5, 0.5], ["F", "4g", 0, 0.3306, 0], ["F", "4i", 0.2384, 0, 0.0981], ["F", "4i", 0.2737, 0, 0.6495], ["F", "8j", -0.0181, 0.2114, 0.2844]], "relaxed_in": "r²SCAN", "starting_structure": "a calculated one from the Open Quantum Materials Database"}, "ground_state": {"method": "r²SCAN", "program": "dft", "energy_above_hull_meV_per_atom": 99, "magnetic_order": "ferromagnetic", "kind_of_order_is_decided_in_this_method": false}, "notes_on_the_results": {"notes": ["No permittivity is given. In r²SCAN the gap is under 0.3 eV, so the crystal was relaxed again in PBEsol+U, with a U of 3.5 eV on Pd. These results are for that crystal, and the structure that is given is the one from which it began. The new cell is 0.6% smaller. In PBEsol+U the crystal has no gap, so it screens a steady field completely.", "The crystal has no gap in r²SCAN, and a separate run found one of 0.32 eV in HSE06.", "The remaining notes are on the crystal's structure and ground state.", "The magnetic order is undecided, since the lowest states are too close to rank with confidence.", "The ground state's Fermi level lies about 0.2 eV above a gap of about 0.7 eV, with 1 electron between them for every 15 atoms, and about 0.6 eV below a gap of about 1.6 eV, with 2 holes between them for every 15 atoms."]}, "run_times": {"this_property": ["PBEsol+U single point, 4 runs (spin-polarised): from 7 s (30 atoms, 24 k-points) to 2.9 min (30 atoms, 240 k-points) on 16 vCPUs, summing to 4.5 min.", "PBEsol+U search for the lowest filling of the orbitals (30 atoms, 8 k-points, spin-polarised, light settings): 6.4 min on 4 vCPUs (Intel Xeon).", "PBEsol+U relaxation (30 atoms, 105 k-points, spin-polarised, 6 steps): 2.0 min on 16 vCPUs (Intel Xeon).", "PBEsol+U single point with band energies, 3 runs (15 atoms, 486 k-points, spin-polarised): from 47 s (bands at 106 k-points) to 60 s (bands at 524 k-points) on 16 vCPUs (Intel Xeon), summing to 2.6 min.", "Together these used 2.9 vCPU-hours."]}}